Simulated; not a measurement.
{"formula": "CaMgGa", "space_group": "Pnma", "property": "relaxed structure and formation energy", "method": {"name": "r²SCAN", "program": "dft", "known_error": "On alloys and other crystals with few anions or none in our tests, it missed measured formation enthalpies by 0.05 eV per atom and volumes by 1.5% on average. Its competing phases and elements may have used any of our builds. Put on one zero, their energies agreed within 0.13 meV per atom in nine of ten, but about one magnetic run in fifty ended in another state."}, "notes": ["A learned potential took the relaxation's first steps, and DFT finished it. No distortion of lower symmetry was looked for, except any that an order of spins or orbitals brings, so the crystal may be unstable against one.", "The hull is built from a list of measured and predicted phases of these elements, in the same method. Most of those were relaxed by a learned potential and then loosely by DFT, which in a few left the potential's cell as it was.", "The states at the Fermi level are averaged over about 0.1 eV.", "The formation energy is relative to fcc Ca, hcp Mg and α-Ga."], "structure": {"cell": {"a": 7.55, "b": 4.564, "c": 8.485}, "sites": [["Ca", "4c", 0.0163, 0.25, 0.1831], ["Mg", "4c", 0.1499, 0.25, 0.5615], ["Ga", "4c", 0.2774, 0.25, 0.8822]], "relaxed_in": "r²SCAN", "before_relaxation": {"source": "a calculated one from the Alexandria database", "space_group": "Pnma", "cell": {"a": 7.562, "b": 4.615, "c": 8.504}, "sites": [["Ca", "4c", 0.0166, 0.25, 0.1824], ["Mg", "4c", 0.1502, 0.25, 0.5601], ["Ga", "4c", 0.2757, 0.25, 0.8808]]}}, "values": {"formation_energy_eV_per_atom": -0.391, "energy_above_hull_meV_per_atom": 0, "cohesive_energy_eV_per_atom": 2.6, "band_gap_eV": 0.0, "states_at_fermi_level_per_eV_per_atom": 0.64, "unenhanced_sommerfeld_coefficient_mJ_per_K2_per_mol_of_atoms": 1.52, "density_g_per_cm3": 3.05, "volume_Å3_per_atom": 24.37, "magnetic_order": "none", "dimensions_of_bonding": 3, "is_polar": false, "nearest_neighbours_Å": {"Mg–Ga": 2.8, "Ca–Ga": 3.23}, "neighbours": {"Ca": "5 Ga (3 at 3.23 and 2 at 3.24 Å), 6 Mg at 3.37 to 3.55 Å and 4 Ca (2 at 3.86 and 2 at 3.94 Å)", "Mg": "4 Ga (2 at 2.80, 1 at 2.85 and 1 at 2.89 Å), 6 Ca at 3.37 to 3.55 Å and 2 Mg at 3.38 Å [distorted cuboctahedron]", "Ga": "4 Mg (2 at 2.80, 1 at 2.85 and 1 at 2.89 Å) and 5 Ca (3 at 3.23 and 2 at 3.24 Å)"}, "lowest_mixture_of_other_formulas": [{"formula": "CaMg2Ga", "space_group": "Cmcm", "share_of_atoms": 0.667, "formation_energy_eV_per_atom": -0.301, "structure_is_from": "Alexandria"}, {"formula": "CaGa", "space_group": "Cmcm", "share_of_atoms": 0.333, "formation_energy_eV_per_atom": -0.534, "structure_is_from": "the Materials Project"}], "energy_above_that_mixture_meV_per_atom": -12}, "notes_on_the_results": {"notes": ["Another structure of this formula, one from Alexandria in space group P-62m, lies 5 meV per atom below the crystal, which counts as a tie, and has nearly the same volume.", "No lower state came from starting with parallel or opposed spins."]}, "run_times": {"relaxation_and_ground_state": ["The learned potential PET-MAD, first guess at the structure, which DFT may not use (12 atoms): 16 s on 4 vCPUs (AMD EPYC).", "r²SCAN single point, 7 runs (12 atoms): from 15 s (108 k-points, light settings) to 43 s (45 k-points, spin-polarised) on 4 vCPUs, summing to 3.3 min.", "r²SCAN single point, 4 runs: from 7 s (12 atoms, 320 k-points) to 27 s (24 atoms, 64 k-points, spin-polarised, light settings) on 16 vCPUs, summing to 59 s.", "r²SCAN relaxation (12 atoms, 144 k-points, 5 steps): 8 s on 16 vCPUs (AMD EPYC).", "r²SCAN single point with band energies (12 atoms, 168 k-points, bands at 170 k-points): 7 s on 16 vCPUs (AMD EPYC).", "Together these used 34 vCPU-minutes."]}}